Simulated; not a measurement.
{"formula": "Ag2AuSb", "space_group": "I4/mmm", "property": "relaxed structure and formation energy", "method": {"name": "r²SCAN", "program": "dft", "known_error": "On compounds other than oxides and halides in our tests, it missed measured formation enthalpies by 0.06 eV per atom and volumes by 1.6% on average. Its competing phases and elements may have used any of our builds. Put on one zero, their energies agreed within 0.13 meV per atom in nine of ten, but about one magnetic run in fifty ended in another state."}, "notes": ["A learned potential took the relaxation's first steps, and DFT finished it. No distortion of lower symmetry was looked for, except any that an order of spins or orbitals brings, so the crystal may be unstable against one.", "The values with spin–orbit coupling rest on a further run, with no atom moved. All the others leave it out.", "The hull is built from a list of measured and predicted phases of these elements, in the same method. Most of those were relaxed by a learned potential and then loosely by DFT, which in a few left the potential's cell as it was.", "In our tests the cohesive energies of 22 transition metals missed by 0.4 eV per atom on average, and a compound carries its elements' errors in proportion.", "The states at the Fermi level are averaged over about 0.1 eV.", "The formation energy is relative to fcc Ag, fcc Au and rhombohedral Sb.", "Our list of phases has no other structure of this formula, so none was compared."], "structure": {"cell": {"a": 4.193, "c": 8.833}, "sites": [["Ag", "4d", 0, 0.5, 0.25], ["Au", "2a", 0, 0, 0], ["Sb", "2b", 0, 0, 0.5]], "relaxed_in": "r²SCAN", "before_relaxation": {"source": "a calculated one from the Alexandria database", "space_group": "I4/mmm", "cell": {"a": 4.323, "c": 8.54}, "sites": [["Ag", "4d", 0, 0.5, 0.25], ["Au", "2a", 0, 0, 0], ["Sb", "2b", 0, 0, 0.5]]}}, "values": {"formation_energy_eV_per_atom": 0.048, "energy_above_hull_meV_per_atom": 102, "cohesive_energy_eV_per_atom": 2.88, "band_gap_eV": 0.0, "states_at_fermi_level_per_eV_per_atom": 0.33, "unenhanced_sommerfeld_coefficient_mJ_per_K2_per_mol_of_atoms": 0.78, "density_g_per_cm3": 11.43, "volume_Å3_per_atom": 19.41, "magnetic_order": "none", "formation_energy_with_spin_orbit_eV_per_atom": 0.055, "band_gap_with_spin_orbit_eV": 0.0, "states_at_fermi_level_with_spin_orbit_per_eV_per_atom": 0.34, "dimensions_of_bonding": 3, "is_polar": false, "nearest_neighbours_Å": {"Ag–Ag": 2.96, "Au–Sb": 2.96}, "neighbours": {"Ag": "4 Ag at 2.96 Å, 4 Au at 3.04 Å and 4 Sb at 3.04 Å [cuboctahedron]", "Au": "4 Sb at 2.96 Å and 8 Ag at 3.04 Å [cuboctahedron]", "Sb": "4 Au at 2.96 Å and 8 Ag at 3.04 Å [cuboctahedron]"}, "lowest_mixture_of_other_formulas": [{"formula": "Ag3Au", "space_group": "Pm-3m", "share_of_atoms": 0.667, "formation_energy_eV_per_atom": -0.059, "structure_is_from": "the Materials Project"}, {"formula": "AuSb2", "space_group": "Pa-3", "share_of_atoms": 0.25, "formation_energy_eV_per_atom": -0.059, "structure_is_from": "the Materials Project"}, {"formula": "Sb", "share_of_atoms": 0.083}], "energy_above_that_mixture_meV_per_atom": 102}, "notes_on_the_results": {"notes": ["No lower state came from starting with parallel spins."]}, "run_times": {"relaxation_and_ground_state": ["The learned potential PET-MAD, first guess at the structure, which DFT may not use (4 atoms): 10 s on 4 vCPUs (AMD EPYC).", "r²SCAN single point, 4 runs (4 atoms): from 5 s (400 k-points, light settings) to 6 s (400 k-points, spin-polarised, light settings) on 4 vCPUs, summing to 23 s.", "r²SCAN relaxation (4 atoms, 600 k-points, 5 steps): 9 s on 4 vCPUs (AMD EPYC).", "r²SCAN relaxation (4 atoms, 3,200 k-points, 5 steps): 10 s on 16 vCPUs (AMD EPYC).", "r²SCAN single point with band energies (4 atoms, 600 k-points, bands at 278 k-points): 11 s on 4 vCPUs (AMD EPYC).", "r²SCAN single point with density of states (4 atoms, 2,025 k-points): 12 s on 4 vCPUs (AMD EPYC).", "r²SCAN+SOC single point with density of states (4 atoms, 2,025 k-points): 19 s on 16 vCPUs (AMD EPYC).", "Together these used 12 vCPU-minutes."]}}